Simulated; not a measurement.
{"formula": "Pt2AgIn4", "space_group": "R-3m", "property": "plasma frequency and Fermi velocity", "method": {"name": "r²SCAN", "program": "The DFT code and BoltzTraP2 26.3.1", "known_error": "In our tests on 28 metals, its plasma frequencies missed the measured ones by 13% in the median and were mostly too high, most of all in the magnets Fe and FeSn, at 1.7 and 2.6 times the measured."}, "notes": ["BoltzTraP2 interpolated the bands from 438 irreducible k-points. The sums over the Fermi surface are at 300 K, without spin–orbit coupling. The plasma frequency is Drude's, unscreened. All electrons are taken to have one mean free path λ, which isn't calculated. Correlations that make electrons heavier are left out."], "values": {"plasma_frequency_eV": 6.01, "rms_fermi_velocity_1e5_m_per_s": 8.82, "resistivity_times_mean_free_path_1e-16_ohm_m2": 12.7, "lowest_plasma_frequency_eV": 4.51, "highest_plasma_frequency_eV": 6.63, "resistivity_times_mean_free_path_along_best_axis_1e-16_ohm_m2": 10.9, "resistivity_times_mean_free_path_along_worst_axis_1e-16_ohm_m2": 19.1}, "structure": {"cell": {"a": 4.354, "c": 28.231}, "sites": [["Pt", "6c", 0, 0, 0.098], ["Ag", "3a", 0, 0, 0], ["In", "6c", 0, 0, 0.1979], ["In", "6c", 0, 0, 0.3901]], "relaxed_in": "r²SCAN", "starting_structure": "a calculated one from the Alexandria database"}, "ground_state": {"method": "r²SCAN", "program": "dft", "energy_above_hull_meV_per_atom": 91, "magnetic_order": "none"}, "notes_on_the_results": {"notes": ["The plasma frequency is 6.63 eV in the ab plane and 4.51 along c, with a root mean square of 6.01. On their own k-mesh, these sums have 0.39 states per eV and atom at the Fermi level.", "The resistivity times λ is 10.9 × 10⁻¹⁶ Ω m² in the ab plane and 19.1 along c, with a harmonic mean of 12.7."]}, "run_times": {"this_property": ["r²SCAN single point with band energies, 2 runs (7 atoms, 392 k-points): 12 s (bands at 66 k-points) and 17 s (bands at 144 k-points) on 4 vCPUs (Intel Xeon).", "r²SCAN single point with band energies, 3 runs (7 atoms, 392 k-points): from 9 s (bands at 438 k-points) to 15 s (bands at 320 k-points) on 16 vCPUs, summing to 36 s.", "BoltzTraP2, band interpolation and Boltzmann transport, 3 runs (7 atoms, 5 bands): from 10 s (144 irreducible k-points) to 11 s (438 irreducible k-points) on 4 vCPUs (Intel Xeon), summing to 32 s.", "Together these used 14 vCPU-minutes."]}}